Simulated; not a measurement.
{"formula": "Rh2NiSb", "space_group": "Pmmn", "property": "relaxed structure and formation energy", "method": {"name": "r²SCAN", "program": "dft", "known_error": "On magnetic metals in our tests, it missed measured formation enthalpies by 0.08 eV per atom and volumes by 2% on average. Its competing phases and elements may have used any of our builds. Put on one zero, their energies agreed within 0.13 meV per atom in nine of ten, but about one magnetic run in fifty ended in another state."}, "notes": ["A learned potential took the relaxation's first steps, and DFT finished it. No distortion of lower symmetry was looked for, except any that an order of spins or orbitals brings, so the crystal may be unstable against one.", "The values with spin–orbit coupling rest on a further run, with no atom moved and the spins started along c. All the others leave it out.", "The hull is built from a list of measured and predicted phases of these elements, in the same method. Most of those were relaxed by a learned potential and then loosely by DFT, which in a few left the potential's cell as it was.", "In our tests the cohesive energies of 22 transition metals missed by 0.4 eV per atom on average, and a compound carries its elements' errors in proportion.", "The states at the Fermi level are averaged over about 0.1 eV.", "The formation energy is relative to fcc Rh, ferromagnetic fcc Ni and rhombohedral Sb.", "r²SCAN can give a metal moments that are too large, or that the real one lacks, and can choose the wrong order."], "caution": "Some of these results are doubtful; see the notes after them.", "structure": {"origin_choice": 2, "cell": {"a": 4.425, "b": 5.716, "c": 4.565}, "sites": [["Rh", "4e", 0.25, 0.5035, 0.2049], ["Ni", "2a", 0.25, 0.25, 0.7138], ["Sb", "2b", 0.25, 0.75, 0.7035]], "relaxed_in": "r²SCAN", "before_relaxation": {"source": "a calculated one from the Alexandria database", "space_group": "Pmmn", "origin_choice": 2, "cell": {"a": 4.457, "b": 5.77, "c": 4.609}, "sites": [["Rh", "4e", 0.25, 0.5025, 0.2018], ["Ni", "2a", 0.25, 0.25, 0.7106], ["Sb", "2b", 0.25, 0.75, 0.6999]]}}, "values": {"formation_energy_eV_per_atom": -0.229, "energy_above_hull_meV_per_atom": 53, "cohesive_energy_eV_per_atom": 4.75, "band_gap_eV": 0.0, "states_at_fermi_level_per_eV_per_atom": 0.72, "unenhanced_sommerfeld_coefficient_mJ_per_K2_per_mol_of_atoms": 1.7, "density_g_per_cm3": 11.11, "volume_Å3_per_atom": 14.44, "magnetic_order": "ferromagnetic", "kind_of_order_is_decided_in_this_method": false, "net_moment_μB_per_formula_unit": 0.91, "formation_energy_with_spin_orbit_eV_per_atom": -0.223, "band_gap_with_spin_orbit_eV": 0.0, "states_at_fermi_level_with_spin_orbit_per_eV_per_atom": 0.71, "dimensions_of_bonding": 3, "is_polar": false, "nearest_neighbours_Å": {"Rh–Ni": 2.65, "Rh–Sb": 2.68}, "neighbours": {"Rh": "4 Ni (2 at 2.65, 1 at 2.67 and 1 at 2.74 Å), 4 Sb (3 at 2.68 and 1 at 2.69 Å) and 4 Rh (1 at 2.82 and 3 at 2.90 Å) [anticuboctahedron]", "Ni": "8 Rh (4 at 2.65, 2 at 2.67 and 2 at 2.74 Å) and 4 Sb (2 at 2.86 and 2 at 2.92 Å) [anticuboctahedron]", "Sb": "8 Rh (6 at 2.68 and 2 at 2.69 Å) and 4 Ni (2 at 2.86 and 2 at 2.92 Å) [anticuboctahedron]"}, "lowest_mixture_of_other_formulas": [{"formula": "Rh3Sb2", "space_group": "Cmcm", "share_of_atoms": 0.625, "formation_energy_eV_per_atom": -0.449, "structure_is_from": "our own calculations"}, {"formula": "Ni4Rh", "space_group": "I4/m", "share_of_atoms": 0.312, "formation_energy_eV_per_atom": -0.002, "structure_is_from": "Alexandria"}, {"formula": "Rh", "share_of_atoms": 0.062}], "energy_above_that_mixture_meV_per_atom": 53}, "notes_on_the_results": {"notes": ["Another structure of this formula, one from Alexandria in space group I4/mmm, lies 29 meV per atom below the crystal. That structure has a formation energy of −0.258 eV per atom and 14.4 Å³ per atom, and is listed with 4 atoms in its primitive cell. On its own mesh of k-points, that structure's gap is zero in r²SCAN (a full calculation may find another magnetic order, and a gap that differs by about 1 eV).", "The magnetic order is undecided, since the lowest states are too close to rank with confidence."]}, "run_times": {"relaxation_and_ground_state": ["The learned potential PET-OMat, first guess at the structure, which DFT may not use (8 atoms): 7 s on 4 vCPUs (Intel Xeon).", "r²SCAN single point, 6 runs (8 atoms): from 13 s (360 k-points, light settings) to 32 s (360 k-points, spin-polarised, light settings) on 4 vCPUs (Intel Xeon), summing to 2.2 min.", "r²SCAN single point, 10 runs (spin-polarised): from 11 s (16 atoms, 180 k-points, light settings) to 50 s (16 atoms, 378 k-points) on 16 vCPUs (Intel Xeon), summing to 4.4 min.", "r²SCAN relaxation, 2 runs (spin-polarised, 6 steps): 25 s (8 atoms, 350 k-points) and 43 s (16 atoms, 180 k-points) on 16 vCPUs (Intel Xeon).", "r²SCAN single point with band energies (8 atoms, 756 k-points, bands at 320 k-points, spin-polarised): 39 s on 16 vCPUs (Intel Xeon).", "r²SCAN single point with density of states (8 atoms, 245 k-points, 1,960-point k-mesh for the density of states, spin-polarised): 14 s on 16 vCPUs (Intel Xeon).", "r²SCAN+SOC single point with density of states (8 atoms, 245 k-points, 1,960-point k-mesh for the density of states): 1.8 min on 16 vCPUs (Intel Xeon).", "Together these used 2.3 vCPU-hours."]}}